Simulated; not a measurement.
{"formula": "Ni2Fe3Ti(PO4)6", "space_group": "R3", "property": "magnetic ground state among collinear orders", "method": {"name": "r²SCAN+U (U = 2.4 eV on Ni, 2.5 eV on Fe and 1.4 eV on Ti)", "program": "dft", "known_error": "On oxides and halides with a U in our tests, it told rightly whether a magnet has a net moment or is an antiferromagnet in 158 of 184, missed measured ordered moments by 0.3 μB on average, and gave an order to 10 of 11 that really have none. Its competing phases and elements may have used any of our builds. Put on one zero, their energies agreed within 0.13 meV per atom in nine of ten, but about one magnetic run in fifty ended in another state."}, "notes": ["The moments are spins alone, and a site's is that within a sphere whose radius is about 0.4 of its atom's shortest bond.", "A label such as Ni1 counts that element's sites, in the structure's order.", "The polarisation is averaged over about 0.1 eV.", "Moments that are too large can reverse the polarisation's sign, as they do in iron."], "caution": "Some of these results are doubtful; see the notes after them.", "structure": {"cell": {"a": 8.542, "c": 20.381}, "sites": [["Ni", "3a", 0, 0, -0.0001], ["Ni", "3a", 0, 0, 0.5002], ["Fe", "3a", 0, 0, 0.1434], ["Fe", "3a", 0, 0, 0.6435], ["Fe", "3a", 0, 0, 0.8562], ["Ti", "3a", 0, 0, 0.3555], ["P", "9b", 0, 0.7035, 0.2487], ["P", "9b", 0.0006, 0.2962, 0.7496], ["O", "9b", 0.0054, 0.2003, 0.8113], ["O", "9b", 0.014, 0.179, 0.4235], ["O", "9b", 0.013, 0.8176, 0.3092], ["O", "9b", 0.0192, 0.8353, 0.9269], ["O", "9b", 0.139, 0.4668, 0.3545], ["O", "9b", 0.1412, 0.6768, 0.8539], ["O", "9b", 0.1675, 0.4868, 0.7406], ["O", "9b", 0.168, 0.6827, 0.2404]], "relaxed_in": "r²SCAN+U (U = 2.4 eV on Ni, 2.5 eV on Fe and 1.4 eV on Ti)", "starting_structure": "a calculated one from the Materials Project"}, "values": {"magnetic_order": "ferromagnetic", "kind_of_order_is_decided_in_this_method": false, "net_moment_μB_per_formula_unit": 18.26, "magnetisation_T": 0.5, "site_moments_μB": {"Ni1": 1.75, "Ni2": 1.76, "Fe1": 3.9, "Fe2": 3.95, "Fe3": 3.99, "O1": 0.07, "O2": 0.04, "O4": 0.08, "O5": 0.05, "O6": 0.07, "O7": 0.05, "O8": 0.08}, "spin_polarisation_at_fermi_level_percent": 50, "list_of_orders": [{"order": "parallel spins", "energy_meV_per_magnetic_atom": 0}, {"order": "spins opposed in all of the Fe2–Ni2 pairs at 2.92 Å, none of the Fe3–Ni1 pairs at 2.93 Å, none of the Fe2–Fe3 pairs at 4.33 Å and all of the Fe3–Ni2 pairs at 4.95 Å", "energy_meV_per_magnetic_atom": 0.8}, {"order": "spins opposed in none of the Fe2–Ni2 pairs at 2.92 Å, all of the Fe3–Ni1 pairs at 2.93 Å, none of the Fe2–Fe3 pairs at 4.33 Å and all of the Fe3–Ni2 pairs at 4.95 Å", "energy_meV_per_magnetic_atom": 5.1}, {"order": "Fe opposed to Ni (spins opposed in all of the Fe2–Ni2 pairs at 2.92 Å, all of the Fe3–Ni1 pairs at 2.93 Å, none of the Fe2–Fe3 pairs at 4.33 Å and all of the Fe3–Ni2 pairs at 4.95 Å)", "energy_meV_per_magnetic_atom": 11.4}]}, "ground_state": {"method": "r²SCAN+U", "program": "dft", "energy_above_hull_meV_per_atom": 40}, "notes_on_the_results": {"notes": ["By their coarse meshes of k-points, the list's energies can be several meV off.", "The magnetic order is undecided, since the lowest states are too close to rank with confidence. One of them has a net moment of 14.2 μB per formula unit, and the values are for another.", "This is the lowest state found from 41 collinear starts. The list's distances and energies, per Ni or Fe atom, are from rougher runs with fewer k-points, on the structure relaxed from parallel spins. The list leaves out further states, from +5.4 up.", "The electrons with a U may settle in several states, and this is the lowest that a search found in this cell.", "The ground state's Fermi level lies about 0.1 eV below a gap of about 2.6 eV, with 1 hole between them for every 36 atoms. A functional without exact exchange, or a high symmetry, can spread out a carrier that the real crystal traps. It isn't a half-metal: the minority spin has a gap of 2.62 eV, but the Fermi level lies 0.07 eV below it.", "The crystal comes out as a metal with its U, which suits insulators: a U favours moments, and an order of charges or orbitals that would open a gap can be missed."]}}